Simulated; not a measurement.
{"formula": "Fe2MnSi", "space_group": "Fm-3m", "property": "pair of antisites", "of": {"defect": "two of Fe, Mn and Si on each other's sites", "charge": 0}, "method": {"name": "r²SCAN supercell, relaxed in a fixed cell", "program": "dft", "known_error": "It wasn't checked against measurement; in seven tests a larger cell changed it by up to 0.34 eV, and may change it by more where the two atoms aren't neighbours or leave their sites."}, "notes": ["Those differ slightly, which adds to the error of any difference between the runs, and can by itself fail a check.", "The remaining notes are on the crystal's structure and ground state.", "A real form can lie above another if it is made at high pressure or temperature. DFT can also misrank two forms, as r²SCAN puts rutile above anatase, and hcp Co above bcc.", "r²SCAN puts the magnetic metals Cr, Fe and Co too low in energy beside many of their compounds, so one that has been made can seem unstable, most of all where that element is among its competing phases.", "r²SCAN can give a metal moments that are too large, or that the real one lacks, and can choose the wrong order."], "caution": "The crystal's structure or ground state is in some doubt; see the notes after the results.", "values": {"energy_to_exchange_two_nearby_atoms_eV": null}, "structure": {"cell": {"a": 5.57}, "sites": [["Fe", "8c", 0.25, 0.25, 0.25], ["Mn", "4a", 0, 0, 0], ["Si", "4b", 0.5, 0.5, 0.5]], "relaxed_in": "r²SCAN", "starting_structure": "a calculated one from the Materials Project"}, "ground_state": {"method": "r²SCAN", "program": "dft", "energy_above_hull_meV_per_atom": 85, "magnetic_order": "antiferromagnetic"}, "notes_on_the_results": {"notes": ["Its energy isn't settled. The relaxation of its likeliest form didn't finish, and that may lie lower than the rest. In a supercell of 88 atoms that repeats every 10.4 Å, the calculation gave 1.38 eV for the exchange of Mn–Si (2.78 Å). The cell's net moment changed by 1.74 μB. A lone swap's energy in this crystal may be very different, so nothing here counts as a value. A learned potential (PET-OMat) gave DFT its first guess.", "The remaining notes are on the crystal's structure and ground state.", "Another structure of this formula, one built by analogy with a form of Fe₂CoSi, in space group F-43m, lies 6 meV per atom below the crystal.", "In its magnetic order, a distortion strains the crystal by up to 0.4% and shifts atoms by up to 0.03 Å, which is averaged out in the structure that is given."]}, "run_times": {"this_property": ["The learned potential PET-OMat, relaxations of a supercell with an antisite pair (88 atoms, 5 defect positions): 19 s on 16 vCPUs (AMD EPYC).", "r²SCAN relaxation in a fixed cell, unfinished (88 atoms, 3×3×3 k-mesh, spin-polarised): 5.0 h on 16 vCPUs (AMD EPYC).", "r²SCAN relaxation in a fixed cell (88 atoms, 3×3×3 k-mesh, spin-polarised, 5 steps): 6.0 min on 16 vCPUs (AMD EPYC).", "r²SCAN single point, 3 runs (spin-polarised): from 43 s (8 atoms, 297 k-points) to 56 min (88 atoms, 3×3×3 k-mesh) on 16 vCPUs (AMD EPYC), summing to 62 min.", "r²SCAN single point (88 atoms, 180 k-points, spin-polarised): 1.7 h on 32 vCPUs (AMD EPYC).", "r²SCAN relaxation in a fixed cell, with its SCF unconverged, 2 runs (88 atoms, 3×3×3 k-mesh, spin-polarised, 3 steps): 3.2 to 5.7 h each on 16 vCPUs (AMD EPYC).", "r²SCAN relaxation in a fixed cell, out of memory (88 atoms, 3×3×3 k-mesh, spin-polarised): 9 s on 32 vCPUs (AMD EPYC).", "r²SCAN relaxation in a fixed cell (88 atoms, 3×3×3 k-mesh, spin-polarised, 4 steps): 92 min on 16 vCPUs (AMD EPYC).", "Together these used 318 vCPU-hours.", "Its runs, timed or not, include those on the perfect crystal."]}}